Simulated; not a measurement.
{"formula": "C20H16Cd2N10O16", "space_group": "P-1", "property": "band gap under pressure", "method": {"name": "r²SCAN+rVV10, from cells of slightly less and more volume with the shape and atoms relaxed, at 0 K", "program": "dft", "known_error": "In our tests of r²SCAN on nine mostly stiff crystals without moments, the gap's dE/d ln V was on average 1.0 eV from the measured one and its dE/dP 7 meV per GPa, though a soft crystal's error per GPa can be many times that."}, "notes": ["Its molecules, chains or layers are only weakly bound to one another, so the modulus, and any slope per GPa, is rough.", "The remaining notes are on the crystal's structure and ground state.", "The gap in r²SCAN+rVV10 is typically 20 to 30% too narrow, by our tests."], "structure": {"cell": {"a": 4.744, "b": 10.166, "c": 13.267, "alpha": 101.53, "beta": 95.38, "gamma": 94.33}, "sites": [["Cd", "2i", 0.2123, 0.1434, 0.0784], ["C", "2i", 0.0176, 0.6244, 0.7353], ["C", "2i", 0.0073, 0.7927, 0.1486], ["C", "2i", 0.0431, 0.1703, 0.6353], ["C", "2i", 0.1403, 0.7414, 0.3213], ["C", "2i", 0.1744, 0.1128, 0.7998], ["C", "2i", 0.1542, 0.7178, 0.2159], ["C", "2i", 0.2041, 0.0996, 0.6959], ["C", "2i", 0.3282, 0.0199, 0.8541], ["C", "2i", 0.3342, 0.2805, 0.3165], ["C", "2i", 0.4383, 0.427, 0.4932], ["O", "2i", 0.0398, 0.7777, 0.0535], ["O", "2i", 0.1006, 0.7975, 0.5278], ["O", "2i", 0.2285, 0.9827, 0.9315], ["O", "2i", 0.2751, 0.5525, 0.0851], ["O", "2i", 0.271, 0.0947, 0.493], ["O", "2i", 0.4456, 0.693, 0.9362], ["O", "2i", 0.4513, 0.0227, 0.1802], ["O", "2i", 0.4945, 0.4214, 0.7624], ["N", "2i", 0.0595, 0.4435, 0.36], ["N", "2i", 0.0724, 0.1545, 0.5268], ["N", "2i", 0.1455, 0.2735, 0.2344], ["N", "2i", 0.2852, 0.3818, 0.3912], ["N", "2i", 0.324, 0.6114, 0.177], ["H", "2i", 0.1927, 0.6011, 0.7846], ["H", "2i", 0.2619, 0.6854, 0.3676], ["H", "2i", 0.2926, 0.4188, 0.5512], ["H", "2i", 0.3468, 0.0306, 0.6604], ["H", "2i", 0.3079, 0.7098, 0.9873], ["H", "2i", 0.3925, 0.6388, 0.5017], ["H", "2i", 0.4803, 0.3928, 0.0596], ["H", "2i", 0.499, 0.2146, 0.3241]], "relaxed_in": "r²SCAN+rVV10", "starting_structure": "a measured one from the Crystallography Open Database"}, "values": {"gap_slope_with_pressure_meV_per_GPa": -91.6, "gap_slope_with_log_volume_eV": 1.87, "least_direct_gap_slope_with_log_volume_eV": 1.98, "hydrostatic_bulk_modulus_GPa": 20.4}, "ground_state": {"method": "r²SCAN+rVV10", "program": "dft", "energy_above_hull_meV_per_atom": 388, "band_gap_eV": 2.28, "magnetic_order": "none"}, "notes_on_the_results": {"notes": ["With 2% less and more volume (steps of 0.02 in ln V), and the shape and atoms relaxed, the pressure changes by +0.44 and −0.37 GPa, which is a bulk modulus of 20.4 GPa. Each 1% of volume changes a by 0.49%, b by 0.27% and c by 0.34%, and the angles too.", "The r²SCAN+rVV10 gap changes by −41 meV when squeezed and by +34 meV when stretched, so dE/d ln V is 1.87 eV and dE/dP is −91.6 meV per GPa.", "The least direct gap changes by −41 meV when squeezed and by +38 meV when stretched, so its dE/d ln V is 1.98 eV and its dE/dP is −97.3 meV per GPa.", "The remaining notes are on the crystal's structure and ground state.", "Its volume ends 6% smaller than in the measured structure from which it began. The calculation leaves out thermal and zero-point expansion."]}, "run_times": {"this_property": ["r²SCAN+rVV10 relaxation in a fixed cell, 11 runs (64 atoms, 72 k-points): from 23 s (1 step) to 3.1 min (9 steps) on 16 vCPUs, summing to 16 min.", "r²SCAN+rVV10 single point with band energies, 3 runs (64 atoms, 16 k-points): from 17 s to 38 s (both of those: bands at 50 k-points) on 16 vCPUs, summing to 72 s.", "Together these used 4.5 vCPU-hours."]}}